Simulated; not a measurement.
{"formula": "Be2AmSi2O7", "space_group": "Pmn2_1", "property": "magnetic ground state among collinear orders", "method": {"name": "r²SCAN", "program": "dft", "known_error": "On compounds of Ce, Yb and the actinides in our tests, it told rightly whether a magnet has a net moment or is an antiferromagnet in 29 of 41, and gave moments to 30 of 43 that have no magnetic order."}, "notes": ["The moments are spins alone, and a site's is that within a sphere whose radius is about 0.4 of its atom's shortest bond.", "The values with spin–orbit coupling rest on a further run, with no atom moved and the spins started along c. All the others leave it out.", "Nearly all the compounds of Am from which the hull is built are copies of like elements' compounds, so a missing competing phase is likelier than usual.", "A partly filled 5f shell has several states in r²SCAN, and a calculation can end in one that is up to 0.1 eV per atom above the lowest, with another gap and another ranking of the magnetic orders. In our tests against measurement, r²SCAN bound trivalent americium too weakly, by about 0.8 eV for each Am atom, and tetravalent by 0.4. So it can make americium divalent where it really isn't.", "The moments on americium are the spins alone, without the orbital moment. In trivalent americium, the usual kind, the orbital moment cancels the spin, so americium may really have no moment.", "r²SCAN puts the filled 5f levels of americium too high and the empty ones too low, so the real gap may be much wider than r²SCAN's, as it was by 1.5 to 2 eV in our tests of three dioxides.", "With spin–orbit coupling a gap in r²SCAN is usually too narrow, so it needn't be nearer the real one than the gap without."], "caution": "Some of these results are doubtful; see the notes after them.", "structure": {"cell": {"a": 11.515, "b": 4.83, "c": 4.601}, "sites": [["Be", "4b", 0.2496, 0.1681, 0], ["Am", "2a", 0, 0.8076, 0.0031], ["Si", "4b", 0.1272, 0.328, 0.5125], ["O", "2a", 0, 0.212, 0.3958], ["O", "4b", 0.1311, 0.2754, 0.8581], ["O", "4b", 0.1348, 0.6528, 0.4348], ["O", "4b", 0.2272, 0.1411, 0.3548]], "relaxed_in": "r²SCAN", "starting_structure": "a guess, made by putting other elements into another crystal's structure, with its cell estimated from like compounds, by learned potentials and a fit to DFT's volumes"}, "values": {"magnetic_order": "ferromagnetic", "kind_of_order_is_decided_in_this_method": false, "net_moment_μB_per_formula_unit": 7.0, "magnetisation_T": 0.64, "site_moments_μB": {"Am": 6.45}, "with_spin_orbit": {"sizes_of_spin_moments_μB": {"Am": 6.29}, "net_spin_moment_μB_per_formula_unit": 6.87}, "without_it_on_the_same_k_points": {"sizes_of_spin_moments_μB": {"Am": 6.45}, "net_spin_moment_μB_per_formula_unit": 7.0}, "list_of_orders": [{"order": "parallel spins", "energy_meV_per_magnetic_atom": 0}, {"order": "spins opposed in none of the Am–Am pairs at 4.60 Å, none at 4.83 Å and half at 6.47 Å", "energy_meV_per_magnetic_atom": 0.1}, {"order": "spins opposed in none of the Am–Am pairs at 4.60 Å, none at 4.83 Å and all at 6.47 Å", "energy_meV_per_magnetic_atom": 0.2}, {"order": "spins opposed in all of the Am–Am pairs at 4.60 Å, none at 4.83 Å and half at 6.47 Å", "energy_meV_per_magnetic_atom": 0.8}]}, "ground_state": {"method": "r²SCAN", "program": "dft", "energy_above_hull_meV_per_atom": 12}, "notes_on_the_results": {"notes": ["By their coarse meshes of k-points, the list's energies can be several meV off.", "The magnetic order is undecided, since the lowest states are too close to rank with confidence. One of them has opposed spins and no net moment, and the values are for another.", "This is the lowest state found from eight collinear starts. The list's distances and energies, per Am, are from rougher runs with fewer k-points, on the structure relaxed from parallel spins. The gap depends on the order: in r²SCAN and on the same k-points, another state, with opposed spins and no net moment, has a gap that is 0.20 eV wider. The list leaves out further states, from +1.0 up."]}}